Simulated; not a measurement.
{"formula": "Cs3AsO3", "space_group": "P2_13", "property": "refractive index and optical absorption", "method": {"name": "r²SCAN+rVV10 by independent particles, moved to HSE06's gap, without excitons, local fields, phonons or spin–orbit coupling", "program": "dft", "known_error": "In our tests on 54 crystals with direct gaps over 1.2 eV, it missed the refractive index measured below the gap by 3% on average, while Abbe numbers were about a quarter too high, and absorption near the edge was often only half the measured."}, "notes": ["Coordinates of k are in the reciprocal axes of the conventional cell.", "The remaining notes are on the crystal's structure and ground state.", "The gap in r²SCAN+rVV10 is typically 20 to 30% too narrow, by our tests."], "structure": {"cell": {"a": 8.908}, "sites": [["Cs", "4a", 0.018, 0.018, 0.018], ["Cs", "4a", 0.2692, 0.2692, 0.2692], ["Cs", "4a", 0.7725, 0.7725, 0.7725], ["As", "4a", 0.4972, 0.4972, 0.4972], ["O", "12b", 0.0056, 0.1976, 0.468]], "relaxed_in": "r²SCAN+rVV10", "starting_structure": "a guess, made by putting other elements into another crystal's structure, and relaxing or resizing it with learned potentials"}, "values": {"refractive_index_at_long_wavelengths": 1.81, "electronic_permittivity": 3.27, "refractive_index_at_589_nm": 1.85, "abbe_number": 25, "onset_of_direct_absorption_at_1_per_μm_eV": 4.51, "onset_above_band_gap_eV": 0.14, "onset_of_direct_absorption_at_10_per_μm_eV": 4.53, "direct_absorption_at_589_nm_per_μm": 0, "efficiency_of_an_ideal_solar_cell_0.5_μm_thick_by_direct_absorption_percent": 0.0}, "ground_state": {"method": "r²SCAN+rVV10", "program": "dft", "energy_above_hull_meV_per_atom": 0, "magnetic_order": "none"}, "notes_on_the_results": {"notes": ["Every transition is moved up by 0.75 eV, which makes the least direct gap 4.51 eV, as in HSE06. The band gap in HSE06 is 4.37 eV, and without phonons nothing is absorbed between the two.", "The transition across r²SCAN+rVV10's least direct gap, at a point near k = (0.45, 0, 0), is allowed: its Kane energy 2|p|²/m is 1.07 eV, as a mean over polarisations. Several states lie at each end, and the Kane energy is summed over those at one end.", "Up to 12 eV, the mean ε₂, smoothed by 0.1 eV, has peaks of 2.8 at 4.6 eV and 3.6 at 8.6 eV.", "The onsets share the error of HSE06's gap. In our tests on crystals other than halides to which it gave 4 to 6 eV, HSE06 missed 14 measured band gaps by 0.4 eV on average, nearly always too narrow, and 28 edges of absorption by as much, either way."]}, "run_times": {"this_property": ["HSE06 single point with band energies (28 atoms, 3×3×3 k-mesh, bands at 5 k-points): 36 s on 16 vCPUs (AMD EPYC).", "r²SCAN+rVV10 single point with independent-particle optics (28 atoms, 32 k-points, 248 bands, k·p interpolation between the k-points): 4.3 min on 4 vCPUs (Intel Xeon).", "r²SCAN+rVV10 single point with independent-particle optics (28 atoms, 32 k-points, 1 k-point for the optics, 64 empty bands): 1.9 min on 4 vCPUs (Intel Xeon).", "Together these used 35 vCPU-minutes."]}}